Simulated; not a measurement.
{"series": "A free film of rock salt (Fm-3m) MgO with (210) faces, 16 layers of cations thick, in a 2×1 cell, at its crystal's own lattice, with both faces ended alike", "what_changes": "the ending", "about": "These values are gathered from the members' own records, and the series may have further members that aren't given here. A pair of members is compared in the methods that have both. The methods disagree on it if two put it in opposite orders, each by more than any stated margin, and it's otherwise too close to tell if one is within that margin. Signs are counted likewise. A percentage is null where the mean size is within the margin. Agreement between methods doesn't show that they're right.", "quantities": [{"quantity": "the mean surface energy of its two faces, against free H2O at 0 K, in J/m²", "methods_and_checks": ["Single points, in VASP unless another code is named, on r²SCAN+rVV10 structures that the learned potential PET-MAD searched, at 0 K with static nuclei. One-shot HSE06 is HSE06's energy and levels on r²SCAN+rVV10's orbitals, without self-consistency. r²SCAN+rVV10's adsorption energies of water, with no vibrations, against 10 heats measured on oxides' powders: 39% off on average (our mark is 25%), and 10 are too large in size; the changes between them are 59% off (mark 50%), and 26 of 33 go the right way. This missed our marks. r²SCAN+rVV10's adsorption energies of water and ammonia, with no vibrations, against 6 from thermal desorption off single faces of TiO2 and MgO: 24% off on average (our mark is 25%), and 5 are too large in size; the changes between them are 40% off (mark 50%), and 6 of 6 go the right way. This met our marks. r²SCAN+rVV10's surface energies with water, against 7 measured on powders: 62% off on average (our mark is 25%), and 0 are too large in size; the changes between them are 92% off (mark 50%), and 13 of 17 go the right way. This missed our marks. A search with twice the effort, from another seed, found a lower form, by over 0.02 J/m², in 3 of 34 films with an ending or moved ions that keep their phase. The largest gain was 0.09 J/m², or 8% of their mean surface energy. The records give the forms so found, but a film with no such start may have missed as much."], "members": [{"member": "2 × (H2O taken up) on each face", "r²SCAN+rVV10": 0.335, "r²SCAN": 0.245, "PBEsol": 0.256, "LDA": 0.153, "one-shot HSE06": 0.27}, {"member": "4 × (H2O taken up) on each face", "r²SCAN+rVV10": -0.616, "r²SCAN": -0.598, "PBEsol": -0.611, "LDA": -1.002, "one-shot HSE06": -0.421}], "agreement": {"margin": 0.02, "all methods": {"on_each_member's_sign": {"agree": 2, "disagree": 0}, "on_each_pair's_order": {"agree": 1, "disagree": 0}}, "r²SCAN against r²SCAN+rVV10": {"on_each_member's_sign": {"agree": 2, "disagree": 0}, "on_each_pair's_order": {"agree": 1, "disagree": 0}, "mean_difference": -0.036, "mean_absolute_difference_as_percent_of_the_mean_size": 11.4, "mean_absolute_difference_in_changes_between_members_as_percent_of_their_mean_size": 11.4}, "PBEsol against r²SCAN+rVV10": {"on_each_member's_sign": {"agree": 2, "disagree": 0}, "on_each_pair's_order": {"agree": 1, "disagree": 0}, "mean_difference": -0.037, "mean_absolute_difference_as_percent_of_the_mean_size": 8.8, "mean_absolute_difference_in_changes_between_members_as_percent_of_their_mean_size": 8.8}, "LDA against r²SCAN+rVV10": {"on_each_member's_sign": {"agree": 2, "disagree": 0}, "on_each_pair's_order": {"agree": 1, "disagree": 0}, "mean_difference": -0.284, "mean_absolute_difference_as_percent_of_the_mean_size": 59.7, "mean_absolute_difference_in_changes_between_members_as_percent_of_their_mean_size": 21.5}, "one-shot HSE06 against r²SCAN+rVV10": {"on_each_member's_sign": {"agree": 2, "disagree": 0}, "on_each_pair's_order": {"agree": 1, "disagree": 0}, "mean_difference": 0.065, "mean_absolute_difference_as_percent_of_the_mean_size": 27.3, "mean_absolute_difference_in_changes_between_members_as_percent_of_their_mean_size": 27.3}}}, {"quantity": "the film's energy over the compound's usual crystal, against free H2O at 0 K, in meV per cation", "methods_and_checks": ["Single points, in VASP unless another code is named, on r²SCAN+rVV10 structures that the learned potential PET-MAD searched, at 0 K with static nuclei. One-shot HSE06 is HSE06's energy and levels on r²SCAN+rVV10's orbitals, without self-consistency. r²SCAN+rVV10's adsorption energies of water, with no vibrations, against 10 heats measured on oxides' powders: 39% off on average (our mark is 25%), and 10 are too large in size; the changes between them are 59% off (mark 50%), and 26 of 33 go the right way. This missed our marks. r²SCAN+rVV10's adsorption energies of water and ammonia, with no vibrations, against 6 from thermal desorption off single faces of TiO2 and MgO: 24% off on average (our mark is 25%), and 5 are too large in size; the changes between them are 40% off (mark 50%), and 6 of 6 go the right way. This met our marks. r²SCAN+rVV10's surface energies with water, against 7 measured on powders: 62% off on average (our mark is 25%), and 0 are too large in size; the changes between them are 92% off (mark 50%), and 13 of 17 go the right way. This missed our marks. A search with twice the effort, from another seed, found a lower form, by over 0.02 J/m², in 3 of 34 films with an ending or moved ions that keep their phase. The largest gain was 0.09 J/m², or 8% of their mean surface energy. The records give the forms so found, but a film with no such start may have missed as much."], "members": [{"member": "2 × (H2O taken up) on each face", "r²SCAN+rVV10": 51.3, "r²SCAN": 37.5, "PBEsol": 39.2, "LDA": 23.4, "one-shot HSE06": 41.3}, {"member": "4 × (H2O taken up) on each face", "r²SCAN+rVV10": -94.2, "r²SCAN": -91.5, "PBEsol": -93.4, "LDA": -153.2, "one-shot HSE06": -64.4}], "agreement": {"margin": 3.0, "all methods": {"on_each_member's_sign": {"agree": 2, "disagree": 0}, "on_each_pair's_order": {"agree": 1, "disagree": 0}}, "r²SCAN against r²SCAN+rVV10": {"on_each_member's_sign": {"agree": 2, "disagree": 0}, "on_each_pair's_order": {"agree": 1, "disagree": 0}, "mean_difference": -5.55, "mean_absolute_difference_as_percent_of_the_mean_size": 11.3, "mean_absolute_difference_in_changes_between_members_as_percent_of_their_mean_size": 11.3}, "PBEsol against r²SCAN+rVV10": {"on_each_member's_sign": {"agree": 2, "disagree": 0}, "on_each_pair's_order": {"agree": 1, "disagree": 0}, "mean_difference": -5.65, "mean_absolute_difference_as_percent_of_the_mean_size": 8.9, "mean_absolute_difference_in_changes_between_members_as_percent_of_their_mean_size": 8.9}, "LDA against r²SCAN+rVV10": {"on_each_member's_sign": {"agree": 2, "disagree": 0}, "on_each_pair's_order": {"agree": 1, "disagree": 0}, "mean_difference": -43.4, "mean_absolute_difference_as_percent_of_the_mean_size": 59.7, "mean_absolute_difference_in_changes_between_members_as_percent_of_their_mean_size": 21.4}, "one-shot HSE06 against r²SCAN+rVV10": {"on_each_member's_sign": {"agree": 2, "disagree": 0}, "on_each_pair's_order": {"agree": 1, "disagree": 0}, "mean_difference": 9.9, "mean_absolute_difference_as_percent_of_the_mean_size": 27.4, "mean_absolute_difference_in_changes_between_members_as_percent_of_their_mean_size": 27.4}}}, {"quantity": "the film's gap, in eV", "methods_and_checks": ["Single points, in VASP unless another code is named, on r²SCAN+rVV10 structures that the learned potential PET-MAD searched, at 0 K with static nuclei. One-shot HSE06 is HSE06's energy and levels on r²SCAN+rVV10's orbitals, without self-consistency. The crystals' ionisation energies in HSE06, one-shot or self-consistent, against 9 from photoemission on oxides and GaN: 7% off on average (our mark is 10%), and 3 are too large in size; the changes between them are 71% off (mark 50%), and 24 of 27 go the right way. This missed our marks. A search with twice the effort, from another seed, found a lower form, by over 0.02 J/m², in 3 of 34 films with an ending or moved ions that keep their phase. The largest gain was 0.09 J/m², or 8% of their mean surface energy. The records give the forms so found, but a film with no such start may have missed as much. With hydrogen on the faces, the levels depend on which of several nearly tied arrangements is lowest. In 33 of our first 94 watered films with several forms, those within 0.1 eV of each other differed by over 0.5 eV in the vacuum's step, and by up to 1.9 eV, or 30% of an ionisation energy. One-shot gaps are wider than self-consistent ones by 10% in TiO2, 32% in CeO2, and within 5% of them in our other compounds that had both."], "members": [{"member": "2 × (H2O taken up) on each face", "r²SCAN+rVV10": 4.09, "one-shot HSE06": 4.91}, {"member": "4 × (H2O taken up) on each face", "r²SCAN+rVV10": 3.49, "one-shot HSE06": 4.22}, {"member": "2 × (HF taken up) on each face", "r²SCAN+rVV10": 4.96, "one-shot HSE06": 5.81}], "agreement": {"margin": 0.05, "one-shot HSE06 against r²SCAN+rVV10": {"on_each_member's_sign": {"agree": 3, "disagree": 0}, "on_each_pair's_order": {"agree": 3, "disagree": 0}, "mean_difference": 0.8, "mean_absolute_difference_as_percent_of_the_mean_size": 19.1, "mean_absolute_difference_in_changes_between_members_as_percent_of_their_mean_size": 8.2}}}, {"quantity": "the crystal's ionisation energy through the film's faces, as their mean, in eV", "methods_and_checks": ["Single points, in VASP unless another code is named, on r²SCAN+rVV10 structures that the learned potential PET-MAD searched, at 0 K with static nuclei. One-shot HSE06 is HSE06's energy and levels on r²SCAN+rVV10's orbitals, without self-consistency. The crystals' ionisation energies in HSE06, one-shot or self-consistent, against 9 from photoemission on oxides and GaN: 7% off on average (our mark is 10%), and 3 are too large in size; the changes between them are 71% off (mark 50%), and 24 of 27 go the right way. This missed our marks. A search with twice the effort, from another seed, found a lower form, by over 0.02 J/m², in 3 of 34 films with an ending or moved ions that keep their phase. The largest gain was 0.09 J/m², or 8% of their mean surface energy. The records give the forms so found, but a film with no such start may have missed as much. With hydrogen on the faces, the levels depend on which of several nearly tied arrangements is lowest. In 33 of our first 94 watered films with several forms, those within 0.1 eV of each other differed by over 0.5 eV in the vacuum's step, and by up to 1.9 eV, or 30% of an ionisation energy. One-shot gaps are wider than self-consistent ones by 10% in TiO2, 32% in CeO2, and within 5% of them in our other compounds that had both."], "members": [{"member": "2 × (H2O taken up) on each face", "r²SCAN+rVV10": 5.09, "one-shot HSE06": 5.87}, {"member": "4 × (H2O taken up) on each face", "r²SCAN+rVV10": 4.13, "one-shot HSE06": 4.91}, {"member": "2 × (HF taken up) on each face", "r²SCAN+rVV10": 6.39, "one-shot HSE06": 7.17}], "agreement": {"margin": 0.05, "one-shot HSE06 against r²SCAN+rVV10": {"on_each_member's_sign": {"agree": 3, "disagree": 0}, "on_each_pair's_order": {"agree": 3, "disagree": 0}, "mean_difference": 0.78, "mean_absolute_difference_as_percent_of_the_mean_size": 15.0, "mean_absolute_difference_in_changes_between_members_as_percent_of_their_mean_size": 0.0}}}, {"quantity": "the energy of the change from the bare film, against free H2O at 0 K, in eV for each (H2O taken up)", "methods_and_checks": ["Single points, in VASP unless another code is named, on r²SCAN+rVV10 structures that the learned potential PET-MAD searched, at 0 K with static nuclei. One-shot HSE06 is HSE06's energy and levels on r²SCAN+rVV10's orbitals, without self-consistency. r²SCAN+rVV10's adsorption energies of water, with no vibrations, against 10 heats measured on oxides' powders: 39% off on average (our mark is 25%), and 10 are too large in size; the changes between them are 59% off (mark 50%), and 26 of 33 go the right way. This missed our marks. r²SCAN+rVV10's adsorption energies of water and ammonia, with no vibrations, against 6 from thermal desorption off single faces of TiO2 and MgO: 24% off on average (our mark is 25%), and 5 are too large in size; the changes between them are 40% off (mark 50%), and 6 of 6 go the right way. This met our marks. r²SCAN+rVV10's surface energies with water, against 7 measured on powders: 62% off on average (our mark is 25%), and 0 are too large in size; the changes between them are 92% off (mark 50%), and 13 of 17 go the right way. This missed our marks. A search with twice the effort, from another seed, found a lower form, by over 0.02 J/m², in 3 of 34 films with an ending or moved ions that keep their phase. The largest gain was 0.09 J/m², or 8% of their mean surface energy. The records give the forms so found, but a film with no such start may have missed as much."], "members": [{"member": "2 × (H2O taken up) on each face", "r²SCAN+rVV10": -2.11, "r²SCAN": -1.983, "PBEsol": -1.825, "LDA": -2.184, "one-shot HSE06": -1.796}, {"member": "4 × (H2O taken up) on each face", "r²SCAN+rVV10": -1.637, "r²SCAN": -1.507, "PBEsol": -1.443, "LDA": -1.798, "one-shot HSE06": -1.321}], "agreement": {"margin": 0.03, "all methods": {"on_each_member's_sign": {"agree": 2, "disagree": 0}, "on_each_pair's_order": {"agree": 1, "disagree": 0}}, "r²SCAN against r²SCAN+rVV10": {"on_each_member's_sign": {"agree": 2, "disagree": 0}, "on_each_pair's_order": {"agree": 1, "disagree": 0}, "mean_difference": 0.128, "mean_absolute_difference_as_percent_of_the_mean_size": 6.9, "mean_absolute_difference_in_changes_between_members_as_percent_of_their_mean_size": 0.6}, "PBEsol against r²SCAN+rVV10": {"on_each_member's_sign": {"agree": 2, "disagree": 0}, "on_each_pair's_order": {"agree": 1, "disagree": 0}, "mean_difference": 0.239, "mean_absolute_difference_as_percent_of_the_mean_size": 12.8, "mean_absolute_difference_in_changes_between_members_as_percent_of_their_mean_size": 19.2}, "LDA against r²SCAN+rVV10": {"on_each_member's_sign": {"agree": 2, "disagree": 0}, "on_each_pair's_order": {"agree": 1, "disagree": 0}, "mean_difference": -0.118, "mean_absolute_difference_as_percent_of_the_mean_size": 6.3, "mean_absolute_difference_in_changes_between_members_as_percent_of_their_mean_size": 18.4}, "one-shot HSE06 against r²SCAN+rVV10": {"on_each_member's_sign": {"agree": 2, "disagree": 0}, "on_each_pair's_order": {"agree": 1, "disagree": 0}, "mean_difference": 0.315, "mean_absolute_difference_as_percent_of_the_mean_size": 16.8, "mean_absolute_difference_in_changes_between_members_as_percent_of_their_mean_size": 0.4}}}, {"quantity": "the mean surface stress, in N/m", "methods_and_checks": ["Single points, in VASP unless another code is named, on r²SCAN+rVV10 structures that the learned potential PET-MAD searched, at 0 K with static nuclei. One-shot HSE06 is HSE06's energy and levels on r²SCAN+rVV10's orbitals, without self-consistency. It hasn't been checked against measurements. A search with twice the effort, from another seed, found a lower form, by over 0.02 J/m², in 3 of 34 films with an ending or moved ions that keep their phase. The largest gain was 0.09 J/m², or 8% of their mean surface energy. The records give the forms so found, but a film with no such start may have missed as much."], "members": [{"member": "2 × (H2O taken up) on each face", "r²SCAN+rVV10": 0.04}, {"member": "4 × (H2O taken up) on each face", "r²SCAN+rVV10": 0.23}, {"member": "2 × (HF taken up) on each face", "r²SCAN+rVV10": 0.36}]}]}